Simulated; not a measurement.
{"formula": "Ba4Pt2Zn3", "space_group": "C2/m", "property": "plasma frequency and Fermi velocity", "method": {"name": "r²SCAN", "program": "The DFT code and BoltzTraP2 26.3.1", "known_error": "In our tests on 28 metals, its plasma frequencies missed the measured ones by 13% in the median and were mostly too high, most of all in the magnets Fe and FeSn, at 1.7 and 2.6 times the measured."}, "notes": ["BoltzTraP2 interpolated the bands from 792 irreducible k-points. The sums over the Fermi surface are at 300 K, without spin–orbit coupling. The plasma frequency is Drude's, unscreened. All electrons are taken to have one mean free path λ, which isn't calculated. Correlations that make electrons heavier are left out.", "These are the figures of the magnetic order that is given, and can change much with that order."], "caution": "The crystal's structure or ground state is in some doubt; see the notes after the results.", "structure": {"cell": {"a": 17.031, "b": 4.245, "c": 8.01, "beta": 109.88}, "sites": [["Ba", "4i", 0.2336, 0, 0.1926], ["Ba", "4i", 0.426, 0, 0.6234], ["Pt", "4i", 0.4078, 0, 0.0415], ["Zn", "2a", 0, 0, 0], ["Zn", "4i", 0.092, 0, 0.776]], "relaxed_in": "r²SCAN", "starting_structure": "a calculated one from the Alexandria database"}, "values": {"plasma_frequency_eV": 2.01, "rms_fermi_velocity_1e5_m_per_s": 2.8, "resistivity_times_mean_free_path_1e-16_ohm_m2": 36.5, "lowest_plasma_frequency_eV": 1.36, "highest_plasma_frequency_eV": 2.52, "resistivity_times_mean_free_path_along_best_axis_1e-16_ohm_m2": 25.3, "resistivity_times_mean_free_path_along_worst_axis_1e-16_ohm_m2": 67.5}, "ground_state": {"method": "r²SCAN", "program": "dft", "energy_above_hull_meV_per_atom": 80, "magnetic_order": "antiferromagnetic"}, "notes_on_the_results": {"notes": ["The plasma frequency is 2.52 eV along b, 1.99 at 5° from c and 1.36 at 5° from the normal to the bc plane, with a root mean square of 2.01. On their own k-mesh, these sums have 0.60 states per eV and atom at the Fermi level.", "The resistivity times λ is 25.3 × 10⁻¹⁶ Ω m² along b, 35.9 at 4° from c and 67.5 at 4° from the normal to the bc plane, with a harmonic mean of 36.5.", "The remaining notes are on the crystal's structure and ground state.", "Each spin is spread over several atoms or lies between them. The spin density's absolute value adds up to 1.03 μB per formula unit, and the moments within atomic spheres, without their signs, to 0.10. The state that counts as parallel spins has a net moment of 0.71 μB per formula unit, though part of that state's own spin density is opposed, so that its absolute value adds up to 0.98. DFT often gives a metal weak moments that the real one lacks, so this one's may not be real.", "A further run with spin–orbit coupling ended with markedly other moments than the ground state's, which may or may not be the coupling's doing."]}, "run_times": {"this_property": ["r²SCAN single point with band energies, 8 runs (18 atoms, 196 k-points, spin-polarised): from 1.9 min (bands at 295 k-points) to 4.6 min (bands at 117 k-points) on 16 vCPUs (Intel Xeon), summing to 26 min.", "BoltzTraP2, band interpolation and Boltzmann transport, 4 runs (18 atoms): from 3 s (20 bands, 46 irreducible k-points) to 9 s (22 bands, 792 irreducible k-points) on 4 vCPUs (AMD EPYC), summing to 20 s.", "Together these used 6.9 vCPU-hours."]}}